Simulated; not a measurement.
{"material": "amorphous SiO₂/largely crystalline HfO₂ with an oxide layer of Ac, at 10.9×10¹⁴ cations/cm²", "family": "thinner and thicker dipole layers between amorphous silica and largely crystalline hafnia", "design": {"dopant": "Ac", "codopant": null, "share": 50, "cations": 12}, "added_cations_1e14_per_cm2": {"Ac": 10.88}, "method": "Learned potentials made this structure. NEP89 quenched the two films, and PET-MAD relaxed them, and then, with every mass set to 25 u, melted the middle of the stack at 5000 K, held it at 3200 K for 4.5 ps, cooled it to 1400 K in 9 ps and then to 100 K, and relaxed it. r²SCAN at 500 eV (PAW, Γ point, dipole correction) then relaxed it for up to 12 steps, towards 0.12 eV/Å. Atoms tagged 0 stayed where the potentials put them, and those tagged 2 moved as one body. The undoped stacks' and crystalline oxides' values were calculated beforehand in the DFT code, with the same PAW files. A threshold shift is the vacuum step of a blank, which is the same stack with a layer of HfO₂, less this stack's. The blank's layer has as many cations as this one. What HSE06 adds to the blank is taken from a blank with eight. No cell was tested for whether bonds still join the silica to the hafnia.", "check_against_measurements": "At this dose the method failed its check. With La, Al and Y, mean shifts from the blank were 0.37 V off, where predicting no shift gives 0.29, though the three came out in the measured order. From the stack with no layer, which wasn't the check's zero, they were 0.20 V off. The measured values were interpolated or scaled from other doses, and the other elements and quantities are unchecked at this one. No measured shift was compared for Ac.", "limits": "There is no silicon channel, gate metal or fixed charge, and the layer was put at the interface by hand. The potentials have no explicit long-range electrostatics. PET-MAD's energies favour large dipoles more than r²SCAN's do, so it probably exaggerates differences between layers. The slab's free faces can set its gap. The melt's height is fixed by an assumed volume for each oxide, which the added thickness mostly repeats.", "note": "This is one small glass. Its step scatters from glass to glass by 0.6 to 1.2 V, depending on the layer, so only the mean of many is a prediction. A state's shares are as the DFT code divides it among the atoms, and another division would give other shares.", "zero_of_the_shifts": "The blank only adds HfO₂ to HfO₂, which should shift nothing, yet its vacuum step lies 0.41 ± 0.05 V from that of the stack with no layer, for an unknown cause. So the zero of these shifts is unsure by about that much, and those from the blank were mostly more negative than the measured ones.", "threshold_shift_of_all_cells_V": {"mean": -0.761, "standard_error": 0.081, "cells": 127, "mean_from_the_stack_with_no_layer": -0.349}, "r2SCAN": {"vacuum_step_hafnia_less_silica_eV": -1.032, "slab_gap_eV": 4.016, "highest_filled_state_shares": {"O": 0.92, "Si": 0.01, "Hf": 0.01, "Ac": 0.06}, "lowest_empty_state_shares": {"O": 0.64, "Si": 0.02, "Hf": 0.14, "Ac": 0.2}, "threshold_shift_V": -0.518, "largest_force_left_eV_per_angstrom": 1.6, "dopants": {"Ac": {"effective_coordination_number": 5.64, "oxygen_bond_angstrom": 2.528, "share_of_its_oxygens_on_Si": 0.42, "share_of_its_oxygens_on_Hf": 0.51}}, "Si_O_Si_bridges": 40, "oxygens_on_one_Si": 16, "O_O_bonds": 0}, "structure_from_the_learned_potentials": {"cell_angstrom": [10.5, 10.5, 32.0], "elements": "O Si O Si O O O Si O O Si Si O O Si Si O Si O Si O O O O O O Si O O Si Si O Si O O O O O O O O O Si O Si Si Si Si O O O O O O O O Si Si O O O O Si Si O O Si O O O O Si O O Hf O Hf O O O O O O O Hf Hf O Hf O O O O O O O O O O O Hf O Hf O O O Hf Hf O Hf O Hf O O O O Hf O O O O O Hf Hf Hf O Hf O Hf O O O O O Hf Hf O Hf Hf Hf O Hf O Hf O Ac Ac O O O Ac Ac O O Ac O O O O Ac O O O O O Ac Ac O O O Ac Ac Ac Ac O", "tags": "100110101110011100010110001110011100100000011001011110001000101100111110121121111111111222122111222222212111222122212121222111112221211222211122111111111111111111111111111111", "positions_angstrom": [[7.287, 10.058, 10.942], [8.084, 5.656, 6.773], [2.458, 1.23, 7.97], [0.013, 0.832, 11.836], [4.062, 6.302, 10.14], [4.621, 7.228, 5.678], [2.564, 3.186, 9.98], [8.967, 0.831, 7.358], [7.231, 8.088, 12.804], [6.002, 7.918, 10.547], [2.521, 3.403, 11.571], [7.81, 8.662, 6.975], [7.625, 8.585, 8.608], [8.277, 6.68, 10.814], [3.146, 6.448, 11.457], [6.596, 9.175, 9.713], [8.011, 5.58, 8.402], [2.859, 3.557, 5.94], [8.404, 7.239, 6.446], [10.362, 4.983, 14.473], [5.014, 1.647, 7.416], [2.771, 8.708, 15.175], [9.39, 2.046, 11.826], [6.356, 9.006, 6.343], [0.539, 3.223, 8.138], [4.599, 8.04, 8.142], [7.248, 9.705, 12.543], [9.41, 4.43, 10.538], [6.126, 5.747, 12.24], [5.016, 5.669, 6.092], [3.93, 6.607, 8.568], [6.664, 5.814, 15.625], [1.228, 7.376, 9.365], [3.049, 4.905, 11.998], [9.648, 1.973, 6.409], [4.716, 5.544, 7.67], [1.049, 0.999, 10.525], [10.43, 6.488, 9.126], [6.643, 5.344, 6.008], [5.637, 10.237, 8.932], [2.336, 6.854, 8.326], [2.965, 3.714, 7.552], [6.07, 1.26, 8.563], [5.942, 10.47, 13.142], [6.868, 6.989, 11.595], [10.417, 3.417, 6.619], [4.815, 8.59, 6.612], [2.883, 7.748, 16.495], [9.85, 0.458, 8.652], [9.996, 9.883, 11.176], [9.452, 4.948, 15.843], [3.419, 2.39, 12.408], [1.706, 7.102, 10.926], [3.967, 4.629, 5.346], [7.546, 1.38, 7.916], [0.984, 8.976, 9.218], [8.846, 10.349, 14.945], [3.644, 0.997, 6.827], [3.87, 9.921, 6.397], [9.304, 4.615, 6.389], [3.463, 7.309, 12.763], [1.226, 3.705, 5.637], [9.024, 5.798, 9.677], [9.878, 3.615, 11.847], [8.76, 9.914, 6.57], [3.258, 1.998, 5.581], [0.257, 10.283, 9.742], [7.552, 9.643, 15.627], [5.973, 2.217, 9.828], [9.418, 4.248, 13.299], [0.835, 0.552, 13.17], [2.073, 2.758, 8.504], [9.733, 4.014, 19.944], [3.209, 9.106, 24.833], [10.04, 3.63, 21.979], [6.232, 1.465, 19.752], [1.456, 7.992, 25.118], [6.96, 6.723, 21.183], [1.492, 7.839, 22.985], [8.036, 10.279, 22.276], [1.502, 0.785, 19.462], [3.633, 0.37, 21.8], [8.664, 2.462, 22.98], [10.155, 1.72, 21.02], [1.971, 1.386, 21.375], [6.233, 4.917, 22.554], [0.998, 10.224, 22.144], [10.207, 0.079, 26.221], [8.456, 4.177, 26.647], [4.954, 4.176, 26.654], [4.592, 5.628, 21.676], [8.458, 1.371, 26.596], [1.459, 9.431, 26.645], [4.998, 8.407, 22.885], [2.968, 8.347, 20.508], [1.008, 5.182, 21.961], [10.206, 9.107, 24.832], [8.455, 9.429, 26.647], [4.956, 6.62, 26.597], [3.208, 5.326, 26.223], [10.204, 1.33, 24.636], [3.209, 0.076, 26.224], [1.454, 6.621, 26.59], [8.87, 5.265, 22.191], [1.452, 1.372, 26.593], [9.746, 0.609, 22.747], [10.287, 6.807, 22.581], [0.771, 2.654, 17.575], [6.707, 0.077, 26.223], [3.209, 3.857, 24.832], [8.455, 2.741, 25.121], [5.863, 3.313, 14.184], [6.703, 3.858, 24.834], [3.208, 1.33, 24.641], [4.957, 9.428, 26.65], [2.851, 4.832, 21.153], [6.701, 6.58, 24.641], [8.283, 2.58, 18.1], [6.704, 9.108, 24.831], [1.175, 2.596, 22.839], [10.206, 6.579, 24.637], [8.455, 7.992, 25.121], [6.705, 5.326, 26.225], [3.074, 8.969, 22.324], [5.116, 3.318, 23.027], [7.135, 10.173, 18.779], [9.716, 6.481, 18.349], [6.911, 8.477, 22.157], [1.459, 4.179, 26.647], [3.208, 6.58, 24.639], [4.96, 1.371, 26.599], [3.032, 2.957, 20.576], [8.458, 6.618, 26.591], [8.694, 5.882, 19.971], [10.039, 1.94, 18.939], [10.208, 3.855, 24.832], [4.956, 7.99, 25.122], [1.458, 2.741, 25.12], [10.208, 5.327, 26.22], [8.604, 7.883, 23.08], [6.773, 3.357, 19.115], [10.145, 9.416, 15.239], [4.956, 2.74, 25.124], [6.705, 1.332, 24.639], [1.151, 5.198, 17.493], [5.751, 2.202, 12.07], [3.074, 6.177, 16.114], [8.543, 10.327, 13.308], [4.188, 8.307, 17.297], [8.337, 7.288, 16.317], [4.777, 5.469, 14.259], [5.335, 3.384, 17.811], [0.093, 6.534, 14.164], [7.546, 3.395, 15.756], [1.532, 7.793, 17.403], [7.126, 8.269, 18.207], [9.122, 1.404, 15.341], [2.749, 5.567, 19.393], [1.211, 1.746, 15.243], [9.826, 7.474, 20.753], [6.241, 9.35, 20.454], [9.19, 0.062, 18.804], [1.17, 4.13, 14.901], [3.336, 1.094, 16.11], [4.993, 9.97, 15.411], [3.886, 1.572, 18.324], [6.857, 3.758, 21.122], [7.124, 5.368, 18.838], [0.967, 3.451, 12.026], [0.712, 8.861, 19.345], [5.12, 7.149, 19.281], [1.148, 8.486, 13.426], [6.013, 1.335, 22.108], [5.775, 0.296, 17.489]]}, "structure_after_r2SCAN": {"cell_angstrom": [10.5, 10.5, 32.0], "elements": "O Si O Si O O O Si O O Si Si O O Si Si O Si O Si O O O O O O Si O O Si Si O Si O O O O O O O O O Si O Si Si Si Si O O O O O O O O Si Si O O O O Si Si O O Si O O O O Si O O Hf O Hf O O O O O O O Hf Hf O Hf O O O O O O O O O O O Hf O Hf O O O Hf Hf O Hf O Hf O O O O Hf O O O O O Hf Hf Hf O Hf O Hf O O O O O Hf Hf O Hf Hf Hf O Hf O Hf O Ac Ac O O O Ac Ac O O Ac O O O O Ac O O O O O Ac Ac O O O Ac Ac Ac Ac O", "tags": "100110101110011100010110001110011100100000011001011110001000101100111110121121111111111222122111222222212111222122212121222111112221211222211122111111111111111111111111111111", "positions_angstrom": [[7.23, 10.084, 11.003], [8.084, 5.656, 6.773], [2.458, 1.23, 7.97], [-0.082, 0.797, 11.85], [4.096, 6.28, 10.119], [4.621, 7.228, 5.678], [2.586, 3.094, 9.984], [8.967, 0.831, 7.358], [7.263, 8.06, 12.809], [6.015, 7.926, 10.547], [2.465, 3.428, 11.548], [7.81, 8.662, 6.975], [7.625, 8.585, 8.608], [8.291, 6.726, 10.789], [3.182, 6.438, 11.437], [6.607, 9.189, 9.738], [8.011, 5.58, 8.402], [2.859, 3.557, 5.94], [8.404, 7.239, 6.446], [10.399, 5.187, 14.26], [5.014, 1.647, 7.416], [2.962, 8.933, 15.168], [9.367, 2.051, 11.821], [6.356, 9.006, 6.343], [0.539, 3.223, 8.138], [4.599, 8.04, 8.142], [7.188, 9.679, 12.615], [9.287, 4.409, 10.489], [6.146, 5.712, 12.165], [5.016, 5.669, 6.092], [3.93, 6.607, 8.568], [6.769, 5.715, 15.347], [1.232, 7.375, 9.373], [3.085, 4.881, 11.933], [9.648, 1.973, 6.409], [4.716, 5.544, 7.67], [1.01, 0.95, 10.57], [10.43, 6.488, 9.126], [6.643, 5.344, 6.008], [5.637, 10.237, 8.932], [2.336, 6.854, 8.326], [2.965, 3.714, 7.552], [6.07, 1.26, 8.563], [5.809, 10.336, 13.168], [6.882, 6.982, 11.594], [10.417, 3.417, 6.619], [4.815, 8.59, 6.612], [3.208, 7.83, 16.356], [9.85, 0.458, 8.652], [9.878, 9.868, 11.162], [9.58, 5.375, 15.657], [3.119, 2.377, 12.55], [1.766, 7.125, 10.903], [3.967, 4.629, 5.346], [7.546, 1.38, 7.916], [0.984, 8.976, 9.218], [8.884, 10.422, 15.091], [3.644, 0.997, 6.827], [3.87, 9.921, 6.397], [9.304, 4.615, 6.389], [3.55, 7.28, 12.732], [1.226, 3.705, 5.637], [9.01, 5.808, 9.677], [9.812, 3.64, 11.798], [8.76, 9.914, 6.57], [3.258, 1.998, 5.581], [0.216, 10.257, 9.766], [7.58, 10.102, 16.04], [6.008, 2.25, 9.793], [9.422, 4.25, 13.266], [0.706, 0.479, 13.195], [2.073, 2.758, 8.504], [9.582, 4.673, 19.82], [3.236, 9.602, 24.716], [10.021, 4.174, 21.76], [7.177, 1.812, 19.666], [1.484, 8.488, 25.002], [6.939, 7.186, 21.116], [1.501, 8.3, 22.905], [8.119, 10.753, 22.306], [1.685, 1.079, 19.452], [3.722, 0.787, 21.715], [8.699, 2.983, 22.846], [10.225, 2.24, 20.809], [2.05, 1.8, 21.312], [6.336, 5.346, 22.368], [1.061, 10.731, 22.178], [10.234, 0.574, 26.105], [8.483, 4.672, 26.531], [4.982, 4.672, 26.538], [4.645, 6.069, 21.586], [8.486, 1.866, 26.48], [1.486, 9.926, 26.528], [5.026, 8.847, 22.82], [3.047, 8.678, 20.524], [1.016, 5.646, 21.784], [10.233, 9.602, 24.715], [8.483, 9.924, 26.53], [4.984, 7.115, 26.481], [3.235, 5.822, 26.107], [10.231, 1.825, 24.52], [3.236, 0.571, 26.107], [1.481, 7.116, 26.474], [8.817, 5.741, 22.146], [1.48, 1.868, 26.477], [9.805, 1.167, 22.596], [10.297, 7.266, 22.443], [1.145, 2.965, 17.574], [6.734, 0.572, 26.107], [3.236, 4.352, 24.716], [8.482, 3.236, 25.005], [5.89, 3.123, 14.086], [6.73, 4.353, 24.717], [3.236, 1.825, 24.525], [4.984, 9.923, 26.534], [2.943, 5.181, 21.113], [6.729, 7.076, 24.525], [8.728, 3.107, 17.79], [6.732, 9.604, 24.715], [1.163, 3.08, 22.708], [10.234, 7.074, 24.52], [8.483, 8.487, 25.004], [6.732, 5.821, 26.109], [3.111, 9.444, 22.279], [5.18, 3.764, 22.942], [7.302, 10.47, 18.663], [9.86, 7.001, 18.174], [6.95, 8.943, 22.104], [1.487, 4.674, 26.53], [3.235, 7.075, 24.523], [4.987, 1.866, 26.483], [3.236, 3.301, 20.588], [8.485, 7.113, 26.474], [8.646, 6.567, 19.733], [10.232, 2.164, 18.74], [10.235, 4.35, 24.715], [4.984, 8.485, 25.006], [1.486, 3.236, 25.003], [10.235, 5.822, 26.104], [8.632, 8.327, 22.994], [7.188, 3.735, 18.904], [9.904, 9.18, 15.254], [4.983, 3.235, 25.007], [6.732, 1.827, 24.523], [1.16, 5.485, 17.355], [5.504, 2.027, 12.021], [3.093, 6.302, 15.908], [8.391, 10.388, 13.465], [4.68, 8.146, 16.902], [8.122, 7.397, 16.338], [4.741, 5.358, 14.177], [5.757, 3.445, 17.679], [0.16, 6.531, 13.554], [7.724, 3.511, 15.502], [2.094, 7.96, 17.501], [7.537, 8.438, 18.626], [9.461, 1.427, 15.347], [2.931, 5.768, 19.319], [1.394, 2.03, 14.979], [9.858, 8.002, 20.658], [6.351, 9.89, 20.463], [9.471, 0.341, 18.511], [1.24, 4.382, 14.744], [3.442, 1.482, 16.049], [5.062, 10.284, 15.545], [3.797, 2.14, 18.236], [6.756, 4.19, 20.886], [7.19, 5.788, 18.585], [0.901, 3.619, 11.829], [0.859, 9.14, 19.137], [5.064, 7.606, 19.313], [1.254, 8.5, 13.464], [6.147, 1.826, 21.859], [5.537, 0.326, 17.898]]}, "run_times": ["melt and quench of 2 cells with the learned potential PET-MAD, 64 runs (174 atoms): 2,699 to 5,147 s each on 4 vCPUs (AMD EPYC, Intel Xeon).", "r²SCAN relaxation, 128 runs (174 atoms): 419 to 4,135 s each on 16 vCPUs (AMD EPYC, Intel Xeon).", "a step, with no result as it stopped with an error, 8 runs: 7 to 9 s each on 16 vCPUs (AMD EPYC, Intel Xeon)."]}